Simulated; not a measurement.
{"formula": "Ca3Ag2Br8", "space_group": "C2/m", "property": "refractive index and optical absorption", "method": {"name": "r²SCAN+rVV10 by independent particles, moved to HSE06's gap, without excitons, local fields, phonons or spin–orbit coupling", "program": "dft", "known_error": "In our tests on 54 crystals with direct gaps over 1.2 eV, it missed the refractive index measured below the gap by 3% on average, while Abbe numbers were about a quarter too high, and absorption near the edge was often only half the measured."}, "notes": ["The onsets rest on HSE06's gap, which is too narrow in such halides, and leave out excitons, which lower a real edge and so take back part of that error. In our tests on five, that gap lay from 1.5 eV under the measured edge of absorption to 0.3 above it.", "The remaining notes are on the crystal's structure and ground state.", "r²SCAN+rVV10 puts Cu's and Ag's filled d levels too high, so such a compound's gap is typically 1 to 2 eV too narrow, and can close."], "caution": "Some of these results are doubtful; see the notes after them.", "structure": {"cell": {"a": 13.45, "b": 8.57, "c": 7.399, "beta": 111.79}, "sites": [["Ag", "4i", 0.3815, 0, 0.9195], ["Ca", "2a", 0, 0, 0], ["Ca", "4h", 0, 0.2519, 0.5], ["Br", "4i", 0.1262, 0, 0.751], ["Br", "4i", 0.371, 0, 0.2683], ["Br", "8j", 0.1267, 0.2337, 0.2625]], "relaxed_in": "r²SCAN+rVV10", "starting_structure": "a calculated one from the Alexandria database"}, "values": {"refractive_index_at_long_wavelengths": 1.85, "electronic_permittivity": 3.42, "refractive_index_at_589_nm": 1.89, "refractive_index_at_589_nm_by_polarisation": {"perpendicular to the bc plane": 1.86, "along c": 1.9, "along b": 1.91}, "birefringence_at_long_wavelengths": 0.044, "birefringence_at_589_nm": 0.048, "abbe_number": 29, "onset_of_direct_absorption_at_1_per_μm_eV": 4.42, "onset_above_band_gap_eV": 0.04, "onset_of_direct_absorption_at_10_per_μm_eV": 4.82, "direct_absorption_at_589_nm_per_μm": 0, "efficiency_of_an_ideal_solar_cell_0.5_μm_thick_by_direct_absorption_percent": 0.0}, "ground_state": {"method": "r²SCAN+rVV10", "program": "dft", "energy_above_hull_meV_per_atom": 22, "magnetic_order": "none"}, "notes_on_the_results": {"notes": ["Every transition is moved up by 0.84 eV, which makes the least direct gap 4.38 eV, as in HSE06. That is also its band gap.", "The transition across r²SCAN+rVV10's least direct gap, at Γ, is allowed: its Kane energy 2|p|²/m is 1.90 eV, as a mean over polarisations. Another strong transition lies only 0.07 eV higher, and isn't counted.", "Some polarisation reaches 1 per μm at 4.39 eV, and at 4.65 eV all of them do, a spread of 0.27 eV. The first polarisation lies along b and the last nearly perpendicular to the bc plane, 90° apart.", "Up to 11 eV, the mean ε₂, smoothed by 0.1 eV, has peaks of 1.7 at 5.2 eV, 4.8 at 7.3 eV and 5.2 at 9.2 eV.", "Spin–orbit coupling, which is left out, narrows the band gap by 0.06 eV, and may move the onsets by as much.", "The remaining notes are on the crystal's structure and ground state.", "The crystal's strongest bonds, judged by their lengths, formed layers before its relaxation, and now form a three-dimensional network."]}, "run_times": {"this_property": ["HSE06 single point with band energies (13 atoms, 18 k-points, bands at 5 k-points): 20 s on 16 vCPUs (AMD EPYC).", "r²SCAN+rVV10 single point with independent-particle optics (13 atoms, 48 k-points, 12-point k-mesh for the optics, 147 bands, k·p interpolation between the k-points): 74 s on 4 vCPUs (AMD EPYC).", "r²SCAN+rVV10 single point with independent-particle optics (13 atoms, 48 k-points, 1 k-point for the optics, 49 empty bands): 41 s on 4 vCPUs (AMD EPYC).", "Together these used 13 vCPU-minutes."]}}